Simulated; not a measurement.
{"material": "amorphous Ga₀.₉Sn₀.₁O₁.₅₅ on 4H-SiC", "family": "amorphous insulators on GaN and silicon carbide", "design": {"channel": "4H-SiC", "host": "Ga", "guest": "Sn", "share": 0.1, "nitrogen": 0}, "what": "one periodic stack of amorphous Ga₀.₉Sn₀.₁O₁.₅₅ and 4H-SiC(0001), with two interfaces", "formula": "Ga40Sn4C120H24O80Si120", "method": "Quenched from the melt with the learned potential PET-MAD, and partly relaxed in r²SCAN with the channel's inner planes held. The barriers use this stack's line-up, HSE06 edges for the channel, and dielectric-dependent PBE0 edges for the vibrating glass. The channel is two mirrored halves, whose backs are capped with hydrogen and face each other across a gap.", "check_against_measurements": {"summary": "Barriers for holes were compared with 18 photoemission values from three groups, mostly of simple oxides on GaN. A change of insulator within one group's values was 0.63 eV off, against 1.03 eV for predicting no change, but among the metal oxides alone it was hardly better than predicting no change. Barriers for electrons failed the same check (1.6 eV off, no better than no change), and oxynitrides, the interface's own dipole and the other properties are unchecked.", "properties": {"barrier for holes": {"bar": "missed, with an error in a change of 0.63 eV, where 0.5 was allowed and predicting no change gives 1.03", "least_change_taken_as_resolved": "0.65 eV"}}, "failed": {"barrier for electrons": "an error in a change of 1.63 eV, against a bar of 0.50 and 1.60 for predicting no change"}}, "known_limit": "Against 12 measured cases on GaN and SiC, ten of this method's conduction edges were within about 0.8 eV, as often high as low. MgO's was about 3 eV too low, and that of an oxide of Al and Ti 1.5 eV too high. So a change in the barrier for electrons between insulators was no better than predicting none.", "caveats": ["By our own rule, a cell is partly crystallised if its cations' strongest Bragg peak is over half a perfect crystal's. Glassy ones have 0.15 to 0.4 of it, and some lie between.", "The hybrid's gaps of these glasses can miss those of real films by about 2 eV either way. Silica's is 9.9 eV against a measured 8.9 (Afanas'ev and Stesmans, 2000), and MgO's barriers on GaN are 2.3 eV for holes and 0.1 for electrons, against a measured 1.2 and 2.8 (Supardan and colleagues, 2019)."], "quench_ps": 13.8, "partly_crystallised": false, "strongest_bragg_peak_of_the_cations": 0.285, "barriers_ev": {"electrons": -1.136, "holes": 2.336}, "r2scan_gap_at_one_k_point_ev": 1.154, "largest_force_left_ev_angstrom": 0.076, "structure_from_learned_potential": {"lattice_angstrom": [[9.228, 5.328, 0.0], [-9.228, 5.328, 0.0], [0.0, 0.0, 44.848]], "sites_fractional": [["Si", 0.9988, 0.5075, 0.6113], ["Si", 0.1625, 0.8349, 0.6114], ["Si", 0.9957, 0.0067, 0.6121], ["Si", 0.1662, 0.3382, 0.6118], ["Si", 0.3325, 0.671, 0.6115], ["Si", 0.3312, 0.1697, 0.611], ["Si", 0.4991, 0.5036, 0.6119], ["Si", 0.6653, 0.8382, 0.6113], ["Si", 0.4945, 0.0008, 0.6119], ["Si", 0.6632, 0.3349, 0.6103], ["Si", 0.8292, 0.67, 0.6117], ["Si", 0.8342, 0.1723, 0.6116], ["C", 0.1651, 0.6703, 0.5968], ["C", 0.3298, 0.0014, 0.5972], ["C", 0.1645, 0.1698, 0.5975], ["C", 0.3331, 0.5035, 0.5977], ["C", 0.4987, 0.8377, 0.5972], ["C", 0.4984, 0.3363, 0.5969], ["C", 0.6647, 0.6694, 0.5973], ["C", 0.8317, 0.0055, 0.5967], ["C", 0.6639, 0.1673, 0.5979], ["C", 0.83, 0.5034, 0.5972], ["C", 0.9966, 0.8372, 0.5983], ["C", 0.9999, 0.3392, 0.5975], ["Si", 0.1664, 0.6671, 0.5551], ["Si", 0.3326, 0.9999, 0.5552], ["Si", 0.166, 0.167, 0.5553], ["Si", 0.3333, 0.5005, 0.5554], ["Si", 0.4998, 0.8343, 0.5553], ["Si", 0.4998, 0.3341, 0.555], ["Si", 0.6663, 0.6668, 0.5552], ["Si", 0.8331, 0.0012, 0.5551], ["Si", 0.666, 0.1661, 0.5553], ["Si", 0.8326, 0.5007, 0.5551], ["Si", 0.9993, 0.8341, 0.5555], ["Si", 0.0002, 0.3344, 0.5553], ["C", 0.1667, 0.5, 0.541], ["C", 0.3333, 0.8333, 0.541], ["C", 0.1667, 1.0, 0.541], ["C", 0.3333, 0.3333, 0.541], ["C", 0.5, 0.6667, 0.541], ["C", 0.5, 0.1667, 0.541], ["C", 0.6667, 0.5, 0.541], ["C", 0.8333, 0.8333, 0.541], ["C", 0.6667, 1.0, 0.541], ["C", 0.8333, 0.3333, 0.541], ["C", 0.0, 0.6667, 0.541], ["C", 0.0, 0.1667, 0.541], ["Si", 0.1667, 0.5, 0.4988], ["Si", 0.3333, 0.8333, 0.4988], ["Si", 0.1667, 1.0, 0.4988], ["Si", 0.3333, 0.3333, 0.4988], ["Si", 0.5, 0.6667, 0.4988], ["Si", 0.5, 0.1667, 0.4988], ["Si", 0.6667, 0.5, 0.4988], ["Si", 0.8333, 0.8333, 0.4988], ["Si", 0.6667, 1.0, 0.4988], ["Si", 0.8333, 0.3333, 0.4988], ["Si", 0.0, 0.6667, 0.4988], ["Si", 0.0, 0.1667, 0.4988], ["C", 0.1667, 0.6667, 0.4847], ["C", 0.3333, 0.0, 0.4847], ["C", 0.1667, 0.1667, 0.4847], ["C", 0.3333, 0.5, 0.4847], ["C", 0.5, 0.8333, 0.4847], ["C", 0.5, 0.3333, 0.4847], ["C", 0.6667, 0.6667, 0.4847], ["C", 0.8333, 0.0, 0.4847], ["C", 0.6667, 0.1667, 0.4847], ["C", 0.8333, 0.5, 0.4847], ["C", 0.0, 0.8333, 0.4847], ["C", 0.0, 0.3333, 0.4847], ["Si", 0.1667, 0.6667, 0.4426], ["Si", 0.3333, 0.0, 0.4426], ["Si", 0.1667, 0.1667, 0.4426], ["Si", 0.3333, 0.5, 0.4426], ["Si", 0.5, 0.8333, 0.4426], ["Si", 0.5, 0.3333, 0.4426], ["Si", 0.6667, 0.6667, 0.4426], ["Si", 0.8333, 0.0, 0.4426], ["Si", 0.6667, 0.1667, 0.4426], ["Si", 0.8333, 0.5, 0.4426], ["Si", 0.0, 0.8333, 0.4426], ["Si", 0.0, 0.3333, 0.4426], ["C", 1.0, 0.5, 0.4287], ["C", 0.1667, 0.8333, 0.4287], ["C", 0.0, 0.0, 0.4287], ["C", 0.1667, 0.3333, 0.4287], ["C", 0.3333, 0.6667, 0.4287], ["C", 0.3333, 0.1667, 0.4287], ["C", 0.5, 0.5, 0.4287], ["C", 0.6667, 0.8333, 0.4287], ["C", 0.5, 1.0, 0.4287], ["C", 0.6667, 0.3333, 0.4287], ["C", 0.8333, 0.6667, 0.4287], ["C", 0.8333, 0.1667, 0.4287], ["Si", 1.0, 0.5, 0.3865], ["Si", 0.1667, 0.8333, 0.3865], ["Si", 0.0, 0.0, 0.3865], ["Si", 0.1667, 0.3333, 0.3865], ["Si", 0.3333, 0.6667, 0.3865], ["Si", 0.3333, 0.1667, 0.3865], ["Si", 0.5, 0.5, 0.3865], ["Si", 0.6667, 0.8333, 0.3865], ["Si", 0.5, 1.0, 0.3865], ["Si", 0.6667, 0.3333, 0.3865], ["Si", 0.8333, 0.6667, 0.3865], ["Si", 0.8333, 0.1667, 0.3865], ["C", 0.1667, 0.6667, 0.3724], ["C", 0.3333, 0.0, 0.3724], ["C", 0.1667, 0.1667, 0.3724], ["C", 0.3333, 0.5, 0.3724], ["C", 0.5, 0.8333, 0.3724], ["C", 0.5, 0.3333, 0.3724], ["C", 0.6667, 0.6667, 0.3724], ["C", 0.8333, 0.0, 0.3724], ["C", 0.6667, 0.1667, 0.3724], ["C", 0.8333, 0.5, 0.3724], ["C", 0.0, 0.8333, 0.3724], ["C", 0.0, 0.3333, 0.3724], ["H", 0.1667, 0.6667, 0.3486], ["H", 0.3333, 0.0, 0.3486], ["H", 0.1667, 0.1667, 0.3486], ["H", 0.3333, 0.5, 0.3486], ["H", 0.5, 0.8333, 0.3486], ["H", 0.5, 0.3333, 0.3486], ["H", 0.6667, 0.6667, 0.3486], ["H", 0.8333, 0.0, 0.3486], ["H", 0.6667, 0.1667, 0.3486], ["H", 0.8333, 0.5, 0.3486], ["H", 0.0, 0.8333, 0.3486], ["H", 0.0, 0.3333, 0.3486], ["Si", 0.0043, 0.506, 0.9978], ["Si", 0.1693, 0.8363, 0.0002], ["Si", 0.0028, 0.0024, 0.9993], ["Si", 0.1703, 0.3325, 0.0011], ["Si", 0.3343, 0.6639, 0.9996], ["Si", 0.3356, 0.1649, 0.0017], ["Si", 0.5002, 0.4984, 0.0001], ["Si", 0.6644, 0.8325, 0.9981], ["Si", 0.5048, 0.0005, 0.003], ["Si", 0.671, 0.333, 0.0013], ["Si", 0.8366, 0.6677, 0.9979], ["Si", 0.8385, 0.1682, 0.9989], ["C", 0.1696, 0.6684, 0.0135], ["C", 0.3369, 0.0007, 0.0152], ["C", 0.1698, 0.1666, 0.0147], ["C", 0.3351, 0.4991, 0.0144], ["C", 0.4997, 0.8312, 0.0144], ["C", 0.503, 0.3335, 0.0143], ["C", 0.668, 0.6666, 0.0124], ["C", 0.8336, 1.0, 0.0129], ["C", 0.673, 0.1677, 0.0145], ["C", 0.8363, 0.5014, 0.0135], ["C", 0.001, 0.8346, 0.0135], ["C", 0.003, 0.3359, 0.0127], ["Si", 0.167, 0.6668, 0.0556], ["Si", 0.3334, 0.9997, 0.0567], ["Si", 0.167, 0.1664, 0.0564], ["Si", 0.3336, 0.5, 0.0563], ["Si", 0.4997, 0.8324, 0.0562], ["Si", 0.5006, 0.3338, 0.0564], ["Si", 0.6673, 0.6669, 0.0552], ["Si", 0.8331, 0.9998, 0.0554], ["Si", 0.6685, 0.167, 0.0565], ["Si", 0.8343, 0.5008, 0.0556], ["Si", 0.9996, 0.8333, 0.0556], ["Si", 0.0001, 0.3339, 0.0555], ["C", 0.1667, 0.5, 0.0701], ["C", 0.3333, 0.8333, 0.0701], ["C", 0.1667, 1.0, 0.0701], ["C", 0.3333, 0.3333, 0.0701], ["C", 0.5, 0.6667, 0.0701], ["C", 0.5, 0.1667, 0.0701], ["C", 0.6667, 0.5, 0.0701], ["C", 0.8333, 0.8333, 0.0701], ["C", 0.6667, 1.0, 0.0701], ["C", 0.8333, 0.3333, 0.0701], ["C", 0.0, 0.6667, 0.0701], ["C", 0.0, 0.1667, 0.0701], ["Si", 0.1667, 0.5, 0.1123], ["Si", 0.3333, 0.8333, 0.1123], ["Si", 0.1667, 1.0, 0.1123], ["Si", 0.3333, 0.3333, 0.1123], ["Si", 0.5, 0.6667, 0.1123], ["Si", 0.5, 0.1667, 0.1123], ["Si", 0.6667, 0.5, 0.1123], ["Si", 0.8333, 0.8333, 0.1123], ["Si", 0.6667, 1.0, 0.1123], ["Si", 0.8333, 0.3333, 0.1123], ["Si", 0.0, 0.6667, 0.1123], ["Si", 0.0, 0.1667, 0.1123], ["C", 0.1667, 0.6667, 0.1263], ["C", 0.3333, 0.0, 0.1263], ["C", 0.1667, 0.1667, 0.1263], ["C", 0.3333, 0.5, 0.1263], ["C", 0.5, 0.8333, 0.1263], ["C", 0.5, 0.3333, 0.1263], ["C", 0.6667, 0.6667, 0.1263], ["C", 0.8333, 0.0, 0.1263], ["C", 0.6667, 0.1667, 0.1263], ["C", 0.8333, 0.5, 0.1263], ["C", 0.0, 0.8333, 0.1263], ["C", 0.0, 0.3333, 0.1263], ["Si", 0.1667, 0.6667, 0.1684], ["Si", 0.3333, 0.0, 0.1684], ["Si", 0.1667, 0.1667, 0.1684], ["Si", 0.3333, 0.5, 0.1684], ["Si", 0.5, 0.8333, 0.1684], ["Si", 0.5, 0.3333, 0.1684], ["Si", 0.6667, 0.6667, 0.1684], ["Si", 0.8333, 0.0, 0.1684], ["Si", 0.6667, 0.1667, 0.1684], ["Si", 0.8333, 0.5, 0.1684], ["Si", 0.0, 0.8333, 0.1684], ["Si", 0.0, 0.3333, 0.1684], ["C", 1.0, 0.5, 0.1823], ["C", 0.1667, 0.8333, 0.1823], ["C", 0.0, 0.0, 0.1823], ["C", 0.1667, 0.3333, 0.1823], ["C", 0.3333, 0.6667, 0.1823], ["C", 0.3333, 0.1667, 0.1823], ["C", 0.5, 0.5, 0.1823], ["C", 0.6667, 0.8333, 0.1823], ["C", 0.5, 1.0, 0.1823], ["C", 0.6667, 0.3333, 0.1823], ["C", 0.8333, 0.6667, 0.1823], ["C", 0.8333, 0.1667, 0.1823], ["Si", 1.0, 0.5, 0.2246], ["Si", 0.1667, 0.8333, 0.2246], ["Si", 0.0, 0.0, 0.2246], ["Si", 0.1667, 0.3333, 0.2246], ["Si", 0.3333, 0.6667, 0.2246], ["Si", 0.3333, 0.1667, 0.2246], ["Si", 0.5, 0.5, 0.2246], ["Si", 0.6667, 0.8333, 0.2246], ["Si", 0.5, 1.0, 0.2246], ["Si", 0.6667, 0.3333, 0.2246], ["Si", 0.8333, 0.6667, 0.2246], ["Si", 0.8333, 0.1667, 0.2246], ["C", 0.1667, 0.6667, 0.2386], ["C", 0.3333, 0.0, 0.2386], ["C", 0.1667, 0.1667, 0.2386], ["C", 0.3333, 0.5, 0.2386], ["C", 0.5, 0.8333, 0.2386], ["C", 0.5, 0.3333, 0.2386], ["C", 0.6667, 0.6667, 0.2386], ["C", 0.8333, 0.0, 0.2386], ["C", 0.6667, 0.1667, 0.2386], ["C", 0.8333, 0.5, 0.2386], ["C", 0.0, 0.8333, 0.2386], ["C", 0.0, 0.3333, 0.2386], ["H", 0.1667, 0.6667, 0.2625], ["H", 0.3333, 0.0, 0.2625], ["H", 0.1667, 0.1667, 0.2625], ["H", 0.3333, 0.5, 0.2625], ["H", 0.5, 0.8333, 0.2625], ["H", 0.5, 0.3333, 0.2625], ["H", 0.6667, 0.6667, 0.2625], ["H", 0.8333, 0.0, 0.2625], ["H", 0.6667, 0.1667, 0.2625], ["H", 0.8333, 0.5, 0.2625], ["H", 0.0, 0.8333, 0.2625], ["H", 0.0, 0.3333, 0.2625], ["O", 0.1587, 0.8255, 0.6482], ["Ga", 0.8462, 0.8778, 0.7317], ["O", 0.3439, 0.6499, 0.9633], ["O", 0.6326, 0.3858, 0.7471], ["O", 0.841, 0.1741, 0.9607], ["Sn", 0.3057, 0.5411, 0.7746], ["Ga", 0.9984, 0.698, 0.6769], ["O", 0.1281, 0.0604, 0.8017], ["O", 0.4346, 0.6442, 0.9123], ["O", 0.0128, 0.0233, 0.9637], ["Ga", 0.3009, 0.3574, 0.8348], ["Ga", 0.9709, 0.0461, 0.827], ["Sn", 0.3073, 0.4574, 0.9328], ["O", 0.6559, 0.9995, 0.915], ["O", 0.2861, 0.1836, 0.7474], ["Ga", 0.7856, 0.3666, 0.7289], ["Ga", 0.1373, 0.4981, 0.7186], ["O", 0.6702, 0.8413, 0.6469], ["Ga", 0.0338, 0.9185, 0.8884], ["O", 0.4562, 0.027, 0.7523], ["Ga", 0.24, 0.8249, 0.8906], ["O", 0.1613, 0.199, 0.6938], ["O", 0.8002, 0.8573, 0.8077], ["O", 0.3351, 0.6812, 0.6472], ["O", 0.1561, 0.5724, 0.8066], ["O", 0.9845, 0.5183, 0.6475], ["O", 0.1662, 0.3359, 0.6482], ["O", 0.5112, 0.1671, 0.9201], ["O", 0.3099, 0.9072, 0.8103], ["O", 0.662, 0.6938, 0.6979], ["Ga", 0.132, 0.2001, 0.7699], ["O", 0.0117, 0.5231, 0.9619], ["O", 0.3376, 0.1771, 0.6471], ["O", 0.971, 0.1772, 0.7965], ["O", 0.1702, 0.3235, 0.9642], ["O", 0.9833, 0.4206, 0.8611], ["O", 0.3289, 0.7686, 0.863], ["Ga", 0.4624, 0.214, 0.7552], ["O", 0.3606, 0.8604, 0.9217], ["Ga", 0.6326, 0.3614, 0.8218], ["Ga", 0.3121, 0.8562, 0.7301], ["O", 0.7686, 0.1975, 0.7478], ["O", 0.9666, 0.8469, 0.6971], ["O", 0.1649, 0.706, 0.6979], ["Ga", 0.4999, 0.8129, 0.9374], ["O", 0.5127, 0.008, 0.9658], ["Ga", 0.9383, 0.6085, 0.9363], ["O", 0.6529, 0.0298, 0.8023], ["O", 0.966, 0.5122, 0.7433], ["O", 0.6629, 0.3274, 0.6475], ["Ga", 0.3041, 0.737, 0.8227], ["Ga", 0.8203, 0.2034, 0.7873], ["O", 0.3185, 0.5129, 0.8547], ["Ga", 0.0301, 0.2789, 0.8709], ["Ga", 0.8172, 0.8595, 0.6711], ["Ga", 0.8405, 0.7154, 0.8236], ["O", 0.6604, 0.3147, 0.9644], ["O", 0.8115, 0.3576, 0.8053], ["Ga", 0.1621, 0.0513, 0.7159], ["O", 0.4093, 0.3461, 0.9119], ["Ga", 0.3206, 0.815, 0.6694], ["O", 0.3483, 0.1604, 0.9645], ["O", 0.4996, 0.4997, 0.6486], ["Ga", 0.3211, 0.3689, 0.6769], ["Ga", 0.9954, 0.1865, 0.676], ["O", 0.864, 0.1072, 0.8574], ["Ga", 0.6468, 0.8577, 0.7897], ["Ga", 0.4515, 0.6772, 0.8714], ["Ga", 0.6423, 0.5529, 0.7635], ["Ga", 0.4869, 0.68, 0.714], ["Ga", 0.4879, 0.0313, 0.7932], ["O", 0.2517, 0.0139, 0.8873], ["O", 0.2972, 0.3692, 0.7946], ["O", 0.6466, 0.8314, 0.9625], ["Sn", 0.4408, 0.2169, 0.881], ["O", 0.8604, 0.5684, 0.8462], ["O", 0.1803, 0.8557, 0.9643], ["O", 0.319, 0.5197, 0.6993], ["O", 0.6403, 0.7977, 0.8669], ["Sn", 0.4806, 0.1699, 0.6757], ["O", 0.9788, 0.3461, 0.6961], ["Ga", 0.8222, 0.4297, 0.876], ["O", 0.0191, 0.0295, 0.7443], ["O", 0.1459, 0.379, 0.7508], ["O", 0.4991, 0.5925, 0.7523], ["O", 0.9628, 0.8811, 0.8504], ["O", 0.8476, 0.1938, 0.6484], ["O", 0.8268, 0.0122, 0.6985], ["O", 0.6642, 0.1986, 0.6981], ["O", 0.0485, 0.7561, 0.9044], ["O", 0.4487, 0.3249, 0.8448], ["O", 0.8267, 0.6762, 0.6494], ["O", 0.45, 0.7269, 0.801], ["Ga", 0.842, 0.3547, 0.6692], ["O", 0.9782, 0.0139, 0.6484], ["Ga", 0.9747, 0.5078, 0.8228], ["O", 0.6431, 0.2811, 0.8612], ["Ga", 0.7598, 0.9671, 0.8852], ["O", 0.4817, 0.472, 0.9631], ["O", 0.4862, 0.3517, 0.6933], ["O", 0.1347, 0.2099, 0.8514], ["O", 0.1004, 0.31, 0.9113], ["O", 0.4729, 0.9976, 0.6494], ["Ga", 0.6776, 0.0353, 0.7195], ["Ga", 0.6697, 0.1494, 0.9396], ["Ga", 0.9986, 0.1483, 0.9382], ["O", 0.3136, 0.0101, 0.7012], ["O", 0.8196, 0.7036, 0.7505], ["O", 0.9352, 0.0014, 0.9066], ["O", 0.8422, 0.6663, 0.9619], ["O", 0.671, 0.5422, 0.8047], ["O", 0.4788, 0.8599, 0.7055], ["Ga", 0.1514, 0.9117, 0.7918], ["O", 0.1527, 0.852, 0.7519], ["O", 0.8143, 0.5033, 0.693], ["Ga", 0.9781, 0.6778, 0.7565], ["O", 0.8052, 0.4506, 0.9147], ["Ga", 0.3445, 0.9948, 0.9454], ["Ga", 0.6507, 0.5267, 0.6784], ["Ga", 0.5087, 0.3244, 0.9446], ["O", 0.9943, 0.719, 0.7991], ["O", 0.5077, 0.2118, 0.7963], ["O", 0.2863, 0.671, 0.7443], ["O", 0.6856, 0.892, 0.7483]]}, "structure_after_r2scan": {"lattice_angstrom": [[9.228, 5.328, 0.0], [-9.228, 5.328, 0.0], [0.0, 0.0, 44.848]], "sites_fractional": [["Si", 0.9989, 0.5048, 0.611], ["Si", 0.1606, 0.8322, 0.6107], ["Si", 0.9955, 0.0036, 0.6116], ["Si", 0.1659, 0.335, 0.6115], ["Si", 0.3321, 0.6684, 0.6113], ["Si", 0.3316, 0.1676, 0.6109], ["Si", 0.4986, 0.5007, 0.6115], ["Si", 0.6649, 0.8354, 0.6112], ["Si", 0.4941, 0.9978, 0.6116], ["Si", 0.6635, 0.3323, 0.61], ["Si", 0.8282, 0.6663, 0.6111], ["Si", 0.8341, 0.1694, 0.6112], ["C", 0.1649, 0.6681, 0.5967], ["C", 0.3293, 0.9994, 0.5973], ["C", 0.1647, 0.1672, 0.5975], ["C", 0.3325, 0.5011, 0.5978], ["C", 0.4984, 0.835, 0.5973], ["C", 0.4985, 0.334, 0.5968], ["C", 0.664, 0.667, 0.5972], ["C", 0.8312, 0.0028, 0.5967], ["C", 0.6636, 0.1648, 0.5979], ["C", 0.8301, 0.5006, 0.5971], ["C", 0.9953, 0.8345, 0.598], ["C", 0.9998, 0.3369, 0.5974], ["Si", 0.1664, 0.6666, 0.5549], ["Si", 0.3325, 0.9996, 0.5551], ["Si", 0.1661, 0.1664, 0.5552], ["Si", 0.3332, 0.5002, 0.5553], ["Si", 0.4999, 0.8339, 0.5552], ["Si", 0.4998, 0.3336, 0.5549], ["Si", 0.6661, 0.6664, 0.5551], ["Si", 0.833, 0.0007, 0.555], ["Si", 0.6659, 0.1655, 0.5552], ["Si", 0.8325, 0.5002, 0.5549], ["Si", 0.999, 0.8336, 0.5553], ["Si", 0.0004, 0.3341, 0.5552], ["C", 0.1667, 0.5, 0.541], ["C", 0.3333, 0.8333, 0.541], ["C", 0.1667, 1.0, 0.541], ["C", 0.3333, 0.3333, 0.541], ["C", 0.5, 0.6667, 0.541], ["C", 0.5, 0.1667, 0.541], ["C", 0.6667, 0.5, 0.541], ["C", 0.8333, 0.8333, 0.541], ["C", 0.6667, 1.0, 0.541], ["C", 0.8333, 0.3333, 0.541], ["C", 0.0, 0.6667, 0.541], ["C", 0.0, 0.1667, 0.541], ["Si", 0.1667, 0.5, 0.4988], ["Si", 0.3333, 0.8333, 0.4988], ["Si", 0.1667, 1.0, 0.4988], ["Si", 0.3333, 0.3333, 0.4988], ["Si", 0.5, 0.6667, 0.4988], ["Si", 0.5, 0.1667, 0.4988], ["Si", 0.6667, 0.5, 0.4988], ["Si", 0.8333, 0.8333, 0.4988], ["Si", 0.6667, 1.0, 0.4988], ["Si", 0.8333, 0.3333, 0.4988], ["Si", 0.0, 0.6667, 0.4988], ["Si", 0.0, 0.1667, 0.4988], ["C", 0.1667, 0.6667, 0.4847], ["C", 0.3333, 0.0, 0.4847], ["C", 0.1667, 0.1667, 0.4847], ["C", 0.3333, 0.5, 0.4847], ["C", 0.5, 0.8333, 0.4847], ["C", 0.5, 0.3333, 0.4847], ["C", 0.6667, 0.6667, 0.4847], ["C", 0.8333, 0.0, 0.4847], ["C", 0.6667, 0.1667, 0.4847], ["C", 0.8333, 0.5, 0.4847], ["C", 0.0, 0.8333, 0.4847], ["C", 0.0, 0.3333, 0.4847], ["Si", 0.1667, 0.6667, 0.4426], ["Si", 0.3333, 0.0, 0.4426], ["Si", 0.1667, 0.1667, 0.4426], ["Si", 0.3333, 0.5, 0.4426], ["Si", 0.5, 0.8333, 0.4426], ["Si", 0.5, 0.3333, 0.4426], ["Si", 0.6667, 0.6667, 0.4426], ["Si", 0.8333, 0.0, 0.4426], ["Si", 0.6667, 0.1667, 0.4426], ["Si", 0.8333, 0.5, 0.4426], ["Si", 0.0, 0.8333, 0.4426], ["Si", 0.0, 0.3333, 0.4426], ["C", 1.0, 0.5, 0.4287], ["C", 0.1667, 0.8333, 0.4287], ["C", 0.0, 0.0, 0.4287], ["C", 0.1667, 0.3333, 0.4287], ["C", 0.3333, 0.6667, 0.4287], ["C", 0.3333, 0.1667, 0.4287], ["C", 0.5, 0.5, 0.4287], ["C", 0.6667, 0.8333, 0.4287], ["C", 0.5, 1.0, 0.4287], ["C", 0.6667, 0.3333, 0.4287], ["C", 0.8333, 0.6667, 0.4287], ["C", 0.8333, 0.1667, 0.4287], ["Si", 1.0, 0.5, 0.3865], ["Si", 0.1667, 0.8333, 0.3865], ["Si", 0.0, 0.0, 0.3865], ["Si", 0.1667, 0.3333, 0.3865], ["Si", 0.3333, 0.6667, 0.3865], ["Si", 0.3333, 0.1667, 0.3865], ["Si", 0.5, 0.5, 0.3865], ["Si", 0.6667, 0.8333, 0.3865], ["Si", 0.5, 1.0, 0.3865], ["Si", 0.6667, 0.3333, 0.3865], ["Si", 0.8333, 0.6667, 0.3865], ["Si", 0.8333, 0.1667, 0.3865], ["C", 0.1667, 0.6667, 0.3724], ["C", 0.3333, 0.0, 0.3724], ["C", 0.1667, 0.1667, 0.3724], ["C", 0.3333, 0.5, 0.3724], ["C", 0.5, 0.8333, 0.3724], ["C", 0.5, 0.3333, 0.3724], ["C", 0.6667, 0.6667, 0.3724], ["C", 0.8333, 0.0, 0.3724], ["C", 0.6667, 0.1667, 0.3724], ["C", 0.8333, 0.5, 0.3724], ["C", 0.0, 0.8333, 0.3724], ["C", 0.0, 0.3333, 0.3724], ["H", 0.1667, 0.6667, 0.3486], ["H", 0.3333, 0.0, 0.3486], ["H", 0.1667, 0.1667, 0.3486], ["H", 0.3333, 0.5, 0.3486], ["H", 0.5, 0.8333, 0.3486], ["H", 0.5, 0.3333, 0.3486], ["H", 0.6667, 0.6667, 0.3486], ["H", 0.8333, 0.0, 0.3486], ["H", 0.6667, 0.1667, 0.3486], ["H", 0.8333, 0.5, 0.3486], ["H", 0.0, 0.8333, 0.3486], ["H", 0.0, 0.3333, 0.3486], ["Si", 0.0038, 0.5037, 0.9979], ["Si", 0.1686, 0.8339, 0.0001], ["Si", 0.0021, 0.9998, 0.9995], ["Si", 0.1692, 0.3304, 0.0014], ["Si", 0.3337, 0.6619, 0.9998], ["Si", 0.3349, 0.1628, 0.0015], ["Si", 0.4997, 0.4963, 0.0002], ["Si", 0.6642, 0.8305, 0.9981], ["Si", 0.5042, 0.9984, 0.0031], ["Si", 0.6709, 0.3311, 0.0012], ["Si", 0.8363, 0.6659, 0.9979], ["Si", 0.8382, 0.1662, 0.9992], ["C", 0.1692, 0.6666, 0.0135], ["C", 0.3363, 0.9987, 0.015], ["C", 0.1693, 0.1647, 0.0146], ["C", 0.3346, 0.4972, 0.0143], ["C", 0.4995, 0.8296, 0.0143], ["C", 0.5027, 0.3316, 0.0141], ["C", 0.6677, 0.6648, 0.0122], ["C", 0.8332, 0.9979, 0.0129], ["C", 0.6724, 0.1659, 0.0144], ["C", 0.8358, 0.4995, 0.0134], ["C", 0.0007, 0.8325, 0.0134], ["C", 0.0025, 0.3341, 0.0128], ["Si", 0.1669, 0.6665, 0.0557], ["Si", 0.3333, 0.9993, 0.0567], ["Si", 0.167, 0.1661, 0.0564], ["Si", 0.3335, 0.4996, 0.0563], ["Si", 0.4995, 0.8321, 0.0562], ["Si", 0.5006, 0.3334, 0.0563], ["Si", 0.6671, 0.6665, 0.0552], ["Si", 0.8329, 0.9993, 0.0555], ["Si", 0.6685, 0.1667, 0.0565], ["Si", 0.8341, 0.5004, 0.0556], ["Si", 0.9996, 0.8329, 0.0556], ["Si", 0.0, 0.3336, 0.0556], ["C", 0.1667, 0.5, 0.0701], ["C", 0.3333, 0.8333, 0.0701], ["C", 0.1667, 1.0, 0.0701], ["C", 0.3333, 0.3333, 0.0701], ["C", 0.5, 0.6667, 0.0701], ["C", 0.5, 0.1667, 0.0701], ["C", 0.6667, 0.5, 0.0701], ["C", 0.8333, 0.8333, 0.0701], ["C", 0.6667, 1.0, 0.0701], ["C", 0.8333, 0.3333, 0.0701], ["C", 0.0, 0.6667, 0.0701], ["C", 0.0, 0.1667, 0.0701], ["Si", 0.1667, 0.5, 0.1123], ["Si", 0.3333, 0.8333, 0.1123], ["Si", 0.1667, 1.0, 0.1123], ["Si", 0.3333, 0.3333, 0.1123], ["Si", 0.5, 0.6667, 0.1123], ["Si", 0.5, 0.1667, 0.1123], ["Si", 0.6667, 0.5, 0.1123], ["Si", 0.8333, 0.8333, 0.1123], ["Si", 0.6667, 1.0, 0.1123], ["Si", 0.8333, 0.3333, 0.1123], ["Si", 0.0, 0.6667, 0.1123], ["Si", 0.0, 0.1667, 0.1123], ["C", 0.1667, 0.6667, 0.1263], ["C", 0.3333, 0.0, 0.1263], ["C", 0.1667, 0.1667, 0.1263], ["C", 0.3333, 0.5, 0.1263], ["C", 0.5, 0.8333, 0.1263], ["C", 0.5, 0.3333, 0.1263], ["C", 0.6667, 0.6667, 0.1263], ["C", 0.8333, 0.0, 0.1263], ["C", 0.6667, 0.1667, 0.1263], ["C", 0.8333, 0.5, 0.1263], ["C", 0.0, 0.8333, 0.1263], ["C", 0.0, 0.3333, 0.1263], ["Si", 0.1667, 0.6667, 0.1684], ["Si", 0.3333, 0.0, 0.1684], ["Si", 0.1667, 0.1667, 0.1684], ["Si", 0.3333, 0.5, 0.1684], ["Si", 0.5, 0.8333, 0.1684], ["Si", 0.5, 0.3333, 0.1684], ["Si", 0.6667, 0.6667, 0.1684], ["Si", 0.8333, 0.0, 0.1684], ["Si", 0.6667, 0.1667, 0.1684], ["Si", 0.8333, 0.5, 0.1684], ["Si", 0.0, 0.8333, 0.1684], ["Si", 0.0, 0.3333, 0.1684], ["C", 1.0, 0.5, 0.1823], ["C", 0.1667, 0.8333, 0.1823], ["C", 0.0, 0.0, 0.1823], ["C", 0.1667, 0.3333, 0.1823], ["C", 0.3333, 0.6667, 0.1823], ["C", 0.3333, 0.1667, 0.1823], ["C", 0.5, 0.5, 0.1823], ["C", 0.6667, 0.8333, 0.1823], ["C", 0.5, 1.0, 0.1823], ["C", 0.6667, 0.3333, 0.1823], ["C", 0.8333, 0.6667, 0.1823], ["C", 0.8333, 0.1667, 0.1823], ["Si", 1.0, 0.5, 0.2246], ["Si", 0.1667, 0.8333, 0.2246], ["Si", 0.0, 0.0, 0.2246], ["Si", 0.1667, 0.3333, 0.2246], ["Si", 0.3333, 0.6667, 0.2246], ["Si", 0.3333, 0.1667, 0.2246], ["Si", 0.5, 0.5, 0.2246], ["Si", 0.6667, 0.8333, 0.2246], ["Si", 0.5, 1.0, 0.2246], ["Si", 0.6667, 0.3333, 0.2246], ["Si", 0.8333, 0.6667, 0.2246], ["Si", 0.8333, 0.1667, 0.2246], ["C", 0.1667, 0.6667, 0.2386], ["C", 0.3333, 0.0, 0.2386], ["C", 0.1667, 0.1667, 0.2386], ["C", 0.3333, 0.5, 0.2386], ["C", 0.5, 0.8333, 0.2386], ["C", 0.5, 0.3333, 0.2386], ["C", 0.6667, 0.6667, 0.2386], ["C", 0.8333, 0.0, 0.2386], ["C", 0.6667, 0.1667, 0.2386], ["C", 0.8333, 0.5, 0.2386], ["C", 0.0, 0.8333, 0.2386], ["C", 0.0, 0.3333, 0.2386], ["H", 0.1667, 0.6667, 0.2625], ["H", 0.3333, 0.0, 0.2625], ["H", 0.1667, 0.1667, 0.2625], ["H", 0.3333, 0.5, 0.2625], ["H", 0.5, 0.8333, 0.2625], ["H", 0.5, 0.3333, 0.2625], ["H", 0.6667, 0.6667, 0.2625], ["H", 0.8333, 0.0, 0.2625], ["H", 0.6667, 0.1667, 0.2625], ["H", 0.8333, 0.5, 0.2625], ["H", 0.0, 0.8333, 0.2625], ["H", 0.0, 0.3333, 0.2625], ["O", 0.1529, 0.8213, 0.6476], ["Ga", 0.8582, 0.8633, 0.7308], ["O", 0.3435, 0.6468, 0.9633], ["O", 0.6366, 0.3682, 0.7476], ["O", 0.8408, 0.1701, 0.9608], ["Sn", 0.311, 0.5266, 0.7736], ["Ga", 0.9956, 0.6873, 0.6766], ["O", 0.134, 0.0442, 0.8018], ["O", 0.4311, 0.6353, 0.9125], ["O", 0.0115, 0.0177, 0.9638], ["Ga", 0.3074, 0.3528, 0.8345], ["Ga", 0.9765, 0.0317, 0.8269], ["Sn", 0.3092, 0.4509, 0.9339], ["O", 0.6597, 0.9979, 0.9148], ["O", 0.2969, 0.1789, 0.7479], ["Ga", 0.7877, 0.3499, 0.7286], ["Ga", 0.1406, 0.4748, 0.7187], ["O", 0.6698, 0.8368, 0.6469], ["Ga", 0.0363, 0.911, 0.8886], ["O", 0.4552, 0.0103, 0.7532], ["Ga", 0.2451, 0.8216, 0.8902], ["O", 0.1668, 0.1926, 0.6934], ["O", 0.8036, 0.8407, 0.808], ["O", 0.3334, 0.6779, 0.6471], ["O", 0.1573, 0.5552, 0.8061], ["O", 0.9868, 0.5143, 0.6476], ["O", 0.1664, 0.3287, 0.648], ["O", 0.5124, 0.1628, 0.9201], ["O", 0.3121, 0.8844, 0.8108], ["O", 0.6632, 0.6832, 0.6972], ["Ga", 0.1376, 0.1842, 0.7704], ["O", 0.0107, 0.5181, 0.9619], ["O", 0.3412, 0.1761, 0.6474], ["O", 0.974, 0.1584, 0.7961], ["O", 0.1682, 0.3191, 0.9643], ["O", 0.9851, 0.4077, 0.8616], ["O", 0.3329, 0.7596, 0.8635], ["Ga", 0.4679, 0.197, 0.7566], ["O", 0.3627, 0.857, 0.9216], ["Ga", 0.6366, 0.3469, 0.8217], ["Ga", 0.3153, 0.8405, 0.7296], ["O", 0.7715, 0.1809, 0.7476], ["O", 0.9612, 0.8329, 0.6962], ["O", 0.172, 0.71, 0.6973], ["Ga", 0.4968, 0.8054, 0.9381], ["O", 0.512, 0.0041, 0.9657], ["Ga", 0.9401, 0.6069, 0.9369], ["O", 0.6573, 0.0122, 0.8017], ["O", 0.9683, 0.4947, 0.7427], ["O", 0.665, 0.3247, 0.6474], ["Ga", 0.3086, 0.7131, 0.8236], ["Ga", 0.823, 0.1854, 0.7871], ["O", 0.3342, 0.5214, 0.8503], ["Ga", 0.0299, 0.2647, 0.8711], ["Ga", 0.8166, 0.851, 0.6704], ["Ga", 0.8454, 0.7008, 0.8231], ["O", 0.6606, 0.3108, 0.9642], ["O", 0.815, 0.3395, 0.8054], ["Ga", 0.1784, 0.0544, 0.7161], ["O", 0.4099, 0.341, 0.9118], ["Ga", 0.3103, 0.8116, 0.6671], ["O", 0.3484, 0.1568, 0.9642], ["O", 0.4994, 0.4936, 0.6483], ["Ga", 0.3258, 0.3592, 0.6752], ["Ga", 0.999, 0.1762, 0.6749], ["O", 0.8675, 0.0939, 0.8571], ["Ga", 0.6536, 0.8418, 0.7887], ["Ga", 0.458, 0.6723, 0.8722], ["Ga", 0.647, 0.538, 0.7626], ["Ga", 0.4901, 0.6681, 0.7127], ["Ga", 0.4894, 0.0098, 0.794], ["O", 0.2559, 0.0092, 0.8862], ["O", 0.3019, 0.356, 0.7944], ["O", 0.6461, 0.8282, 0.9624], ["Sn", 0.4443, 0.2122, 0.8814], ["O", 0.8657, 0.5558, 0.8455], ["O", 0.1793, 0.8507, 0.9641], ["O", 0.3218, 0.5071, 0.6986], ["O", 0.647, 0.7892, 0.8686], ["Sn", 0.4874, 0.1669, 0.6754], ["O", 0.9829, 0.3354, 0.6956], ["Ga", 0.8268, 0.4233, 0.8764], ["O", 0.0301, 0.0168, 0.7437], ["O", 0.1498, 0.3603, 0.7508], ["O", 0.5043, 0.5795, 0.7515], ["O", 0.9692, 0.8701, 0.8504], ["O", 0.8486, 0.1885, 0.6481], ["O", 0.8333, 0.0049, 0.698], ["O", 0.6712, 0.1927, 0.6979], ["O", 0.0531, 0.7513, 0.9042], ["O", 0.452, 0.3171, 0.845], ["O", 0.8238, 0.6677, 0.6489], ["O", 0.4538, 0.7153, 0.799], ["Ga", 0.8466, 0.3484, 0.6688], ["O", 0.979, 0.0081, 0.6481], ["Ga", 0.9775, 0.4899, 0.8228], ["O", 0.647, 0.2744, 0.8617], ["Ga", 0.7636, 0.9604, 0.8861], ["O", 0.4799, 0.4672, 0.963], ["O", 0.4924, 0.3466, 0.6931], ["O", 0.141, 0.2066, 0.8508], ["O", 0.1029, 0.3019, 0.9111], ["O", 0.4718, 0.9926, 0.6494], ["Ga", 0.6849, 0.0198, 0.7196], ["Ga", 0.6696, 0.1433, 0.9401], ["Ga", 0.9994, 0.1442, 0.9389], ["O", 0.3224, 0.0081, 0.7012], ["O", 0.8254, 0.6867, 0.7499], ["O", 0.9402, 0.9964, 0.9067], ["O", 0.8409, 0.6629, 0.9617], ["O", 0.6758, 0.5258, 0.804], ["O", 0.4916, 0.8521, 0.7082], ["Ga", 0.1573, 0.8942, 0.7922], ["O", 0.158, 0.8353, 0.7522], ["O", 0.8193, 0.4966, 0.6928], ["Ga", 0.9837, 0.661, 0.7563], ["O", 0.8079, 0.4532, 0.9143], ["Ga", 0.344, 0.9894, 0.9458], ["Ga", 0.655, 0.5192, 0.6772], ["Ga", 0.5095, 0.3198, 0.9447], ["O", 0.9973, 0.7044, 0.7989], ["O", 0.5106, 0.1918, 0.7977], ["O", 0.2825, 0.6495, 0.7431], ["O", 0.7026, 0.8812, 0.7483]]}, "definitions": "The barrier for holes is the channel's valence edge less the insulator's, and that for electrons is the insulator's conduction edge less the channel's. By our own rule, the glass's valence edge passes over one filled level for every 20 anions, which in oxides usually puts it 0.2 to 0.7 eV under the highest, and with nitrogen can put it further. Its conduction edge passes over up to as many empty levels that are spread over fewer than ten atoms.", "run_times": ["r²SCAN and HSE06 on the channel's crystal (8 atoms): 8 s on 16 vCPUs (Intel Xeon).", "melt, quench and vibrations of the glass with PET-MAD, 6 runs (125 atoms): 1,411 to 2,891 s each on 4 vCPUs (AMD EPYC, Intel Xeon).", "r²SCAN relaxation of the glass in the DFT code, 6 runs (125 atoms): 175 to 700 s each on 16 vCPUs (Intel Xeon).", "levels of the glass in the DFT code, once with HSE06 and twice with dielectric-dependent PBE0, 6 runs (125 atoms): 685 to 1,066 s each on 16 vCPUs (Intel Xeon).", "melt and quench of the insulator on the channel with PET-MAD, 10 runs (292 atoms): 824 to 1,701 s each on 16 vCPUs (AMD EPYC, Intel Xeon).", "r²SCAN relaxation of the stack in the DFT code, 10 runs (388 atoms): 223 to 685 s each on 16 vCPUs (Intel Xeon)."]}